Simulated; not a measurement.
{"fragment": "Ru(acac)3", "formula": "RuC15H21O6", "covered_by": "CH3*, 7 in the cell, or 4.1 a nm²", "abbreviations": {"acac": "acetylacetonate, C5H7O2"}, "face": "Ru(10-15)", "about": "Part of a network of reactions for the thermal atomic layer deposition of Ru on itself. The slab was cut from the crystal at rev-vdW-DF2's lattice (a = 2.711, c = 4.276 Å), and is 7.2 Å thick, with its lowest 50% of atoms held. It has narrow (0001) terraces, between steps of both close-packed sorts. In rev-vdW-DF2's tests of this slab with Cl, CO and an adatom, a finer k-mesh than the energies' moved an energy of adsorption by up to 0.01 eV (0.6%), a wider cell (where the site was the same) by 0.01 eV (0.6%), and more held layers by 0.13 eV (7.0%), where the percentages are of those energies' mean size.", "method": "Plane-wave PAW DFT in our DFT code. rev-vdW-DF2 made the structures and vibrations, from starts that learned potentials proposed, and r²SCAN+rVV10, optB88-vdW and RPBE are single points on those structures. optB88-vdW is close kin to rev-vdW-DF2, so their agreement shows little. RPBE has no dispersion, so it binds large fragments too weakly, to the slab and to each other. A star marks what is adsorbed. Energies are electronic, with no zero-point energy unless they say so. PET-MAD ran with D3 dispersion. The slab is Ru100, with its lowest 50 atoms held, in a cell of 1.69 nm² by 27.5 Å, with a dipole correction. Its k-mesh is 2×2 shifted for structures and 2×2 shifted for energies, which are extrapolated from a Gaussian smearing of 0.2 eV. Each energy had a search for lower electronic states. rev-vdW-DF2's also tested for a magnet, and the other methods have spin only where it found one. In a bond or a structure the slab's atoms are marked (s) and the layer's (l), and z is from the slab's highest atom under the layer alone. Atoms count as bonded within 1.22 times the sum of their covalent radii plus 0.1 Å, and hollows of different stacking aren't told apart. Wavenumbers are with the slab held still, so by the reduced mass the stretch of a bond to one of its atoms is too low, by up to about half where that atom is much the lighter. The layer is held still too, so the stretch of a heavy atom's bond to one of its light atoms can be several times too low. The layer's copies are spectators, and whatever the equation names is added to them. Every structure has that same count, which stay whole on the slab but are arranged anew, and its energy is taken against the layer alone, as its own search arranged it, which needn't be the lowest way. What is added can squeeze the spectators into the rest of a small cell, which can cost more than on a wide face at this coverage. Only a metal atom that is added, bare or in a complex, may bond to spectators, and not if one of its ligands is their like. Any other bond to one counts as another species, and so as another step. Whether such a layer would form, or last at a process's temperature, isn't tested here.", "the_layer_alone_in_rev-vdW-DF2": {"copies_by_their_bonds": {"C to 2 Ru; H to 1 Ru": 2, "C to 2 Ru": 2, "C to 3 Ru": 2, "C to 1 Ru": 1}}, "known_errors": ["Against 9 binding energies of H, O and small molecules on Ru, Rh and Ir, derived from measurements, the mean absolute error was 0.33 eV (29% of the mean size) in rev-vdW-DF2, 0.49 (43%) in r²SCAN+rVV10, 0.33 (29%) in optB88-vdW and 0.29 (25%) in RPBE. In rev-vdW-DF2, all of them were too strong. RPBE's error is mostly that of NH₃ and two alkanes, which it binds too weakly or not at all. In rev-vdW-DF2, 7 differences between them of over 0.2 eV (0.61 on average) were 25% off, and 100% had the right sign. So rev-vdW-DF2 missed our pass mark (0.2 eV and 25%, with differences under 50% off and 85% right in sign). Trends between faces are barely tested. No measured case had a halogen, a precursor or a large ligand, or was on Mo or a compound.", "In all 26 whole reactions that were checked against tabulated enthalpies (of metal halides, carbonyls and RuO₄), all four methods put the way from the gaseous precursor to the film too far uphill, by a mean 1.6 to 1.9 eV a molecule (47% to 57% of the mean size). Their spread doesn't show this error, and how it's shared among the steps is unknown.", "That check is of clean faces. Among spectators only two values were checked, water's binding among O on Ru and CO's barrier to burning among O on Rh (with 0.44 of a layer, against the measured 0.5), and the mean absolute error was 0.18 eV (20% of the mean size) in rev-vdW-DF2, 0.33 (37%) in r²SCAN+rVV10, 0.18 (21%) in optB88-vdW and 0.27 (30%) in RPBE. These are too few for a pass.", "A lower arrangement may exist. A fragment that is no step's reactant has seldom had such a start.", "Of 161 random states and tops on covered faces, a search twice as long from another seed found one lower by over 0.1 eV for 29 (18%), by 1.12 eV at most, and only a higher one for 25. It found one for 1 of the 2 that had none.", "In 14 random cases with no spin in the narrower cells, VASP's r²SCAN+rVV10 gave the saddles' heights over their two ends within 0.008 eV of this program's on average (1.0% of their mean size), and 0.04 eV at worst."], "search": "The learned potential PET-MAD relaxed 56 starts, and then 32 changes to the lowest. The starts brought the free molecule down onto the layer or into a hole in it, or took its poses from the clean face, so a lower form may lie behind a barrier. One more had DFT's state on the clean face, held while the spectators settled. Another learned potential relaxed the lowest again. DFT relaxed 5 of the proposed structures.", "reaction": "Ru(acac)3(g) → Ru(acac)3*", "its_energy_eV": {"covered": {"rev-vdW-DF2": -3.19, "r²SCAN+rVV10": -3.86, "optB88-vdW": -3.34, "RPBE": 1.95, "range": "5.81 eV, 188% of their mean size (0.67 eV without RPBE)", "signs": "differ, but only by RPBE's"}, "clean": {"rev-vdW-DF2": -5.6, "r²SCAN+rVV10": -6.42, "optB88-vdW": -5.63, "RPBE": -1.45}}, "rise_from_the_clean_face_eV": {"rev-vdW-DF2": 2.41, "r²SCAN+rVV10": 2.56, "optB88-vdW": 2.29, "RPBE": 3.4, "range": "1.11 eV, 42% of their mean size (0.27 eV without RPBE)", "signs": "agree"}, "in_rev-vdW-DF2": {"bonded": "Ru to 3 Ru; O to 1 Ru (×4); C to 1 Ru (×4)", "bonded_on_the_clean_face": "Ru to 2 Ru; O to 1 Ru (×4); C to 1 Ru (×3); C to 2 Ru", "bonds_to_the_slab_Å": {"Ru1–Ru(s)": [2.59, 2.78, 2.99], "O15–Ru(s)": [2.21], "O21–Ru(s)": [2.06], "C22–Ru(s)": [2.23], "C24–Ru(s)": [2.42], "O29–Ru(s)": [2.21], "C34–Ru(s)": [2.34], "O35–Ru(s)": [1.99], "C36–Ru(s)": [2.24]}, "own_bonds_Å": {"C2–C6": 1.51, "Ru1–O7": 2.1, "C6–O7": 1.28, "C6–C8": 1.41, "C8–C10": 1.4, "C10–C11": 1.5, "Ru1–O15": 2.05, "C10–O15": 1.3, "C16–C20": 1.5, "Ru1–O21": 2.06, "C20–O21": 1.36, "C20–C22": 1.41, "C22–C24": 1.42, "C24–C25": 1.5, "Ru1–O29": 2.09, "C24–O29": 1.36, "C30–C34": 1.52, "C34–O35": 1.34, "C34–C36": 1.44, "C36–C38": 1.44, "C38–C39": 1.51, "Ru1–O43": 2.08, "C38–O43": 1.28}, "bader_charge_e": -1.26, "bader_charges_e": {"Ru1": 1.11, "C2": 0.02, "C6": 0.76, "O7": -1.09, "C8": -0.05, "C10": 0.68, "C11": 0.01, "O15": -1.1, "C16": 0.04, "C20": 0.51, "O21": -1.03, "C22": -0.1, "C24": 0.5, "C25": 0.0, "O29": -1.05, "C30": 0.01, "C34": 0.54, "O35": -1.03, "C36": -0.14, "C38": 0.8, "C39": 0.01, "O43": -1.09}, "work_function_eV": {"the_layer_alone": 4.22, "with_it": 3.48}, "wavenumbers_cm-1": "31 51 62 67 77 83 91 108 121 127 128 131 143 149 157 173 180 183 192 198 204 217 222 232 237 244 258 263 267 279 287 297 308 319 348 385 396 398 423 431 440 441 481 504 516 526 549 567 582 595 633 634 666 674 779 805 809 846 858 868 895 913 930 956 965 986 993 995 997 999 1003 1008 1010 1012 1033 1114 1138 1188 1193 1217 1251 1288 1294 1309 1333 1340 1342 1345 1345 1349 1377 1386 1405 1407 1410 1412 1416 1420 1420 1422 1428 1433 1436 1437 1462 1492 1505 1519 2888 2893 2909 2915 2939 2946 2946 2956 2980 3003 3012 3021 3027 3027 3046 3048 3067 3075 3087 3097 3142", "to_the_nearest_spectators_Å": ["H17–H(l) 1.91", "H27–H(l) 1.92", "H33–H(l) 2.06"], "structure_Å": "Ru1 0.00 0.00 1.60; C2 -0.47 -0.78 5.86; H3 -1.24 -0.50 6.59; H4 0.51 -0.43 6.22; H5 -0.41 -1.88 5.80; C6 -0.73 -0.22 4.49; O7 0.18 -0.49 3.63; C8 -1.91 0.50 4.26; H9 -2.58 0.62 5.12; C10 -2.37 1.09 3.07; C11 -3.69 1.79 3.06; H12 -4.02 1.96 2.02; H13 -3.61 2.78 3.55; H14 -4.46 1.21 3.59; O15 -1.70 1.09 1.96; C16 -1.87 -3.69 2.65; H17 -2.87 -3.48 2.28; H18 -1.65 -4.76 2.56; H19 -1.84 -3.41 3.72; C20 -0.85 -2.86 1.92; O21 -1.30 -1.60 1.65; C22 0.50 -3.23 1.99; H23 0.71 -4.16 2.53; C24 1.64 -2.52 1.52; C25 2.99 -3.01 1.94; H26 3.04 -4.10 1.97; H27 3.74 -2.61 1.23; H28 3.23 -2.61 2.94; O29 1.65 -1.20 1.17; C30 4.53 4.80 2.36; H31 4.22 5.32 3.29; H32 4.79 5.57 1.62; H33 5.43 4.20 2.57; C34 3.36 3.94 1.90; O35 2.20 4.60 1.80; C36 3.47 2.53 2.19; H37 4.42 2.28 2.67; C38 2.47 1.52 2.39; C39 2.87 0.46 3.37; H40 2.41 -0.51 3.19; H41 2.53 0.80 4.37; H42 3.96 0.35 3.41; O43 1.31 1.59 1.85; Ru(s) 0.34 0.85 -1.03; Ru(s) -2.10 1.10 -0.22; Ru(s) -0.98 -1.36 -0.37; Ru(s) 0.39 -3.68 -0.19; Ru(s) 1.62 -1.47 -1.02; Ru(s) 3.68 2.67 -0.04; Ru(s) 2.23 4.97 -0.15; H(l) -3.92 -4.44 1.00; H(l) 5.25 -3.70 1.73; H(l) 7.00 3.74 1.32"}, "run_times": ["a search for a fragment's layers with the learned potential PET-MAD (200 atoms): 6,377 s on 16 vCPUs (Intel Xeon).", "anneals by molecular dynamics, and relaxations with a learned potential, and not DFT (128 atoms): 103 s on one shared H100.", "relaxations with a learned potential, and not DFT, 2 runs (128 to 171 atoms): 2 to 4 s each on one shared H100.", "rev-vdW-DF2 relaxation of a slab in our DFT code, 9 runs (128 to 171 atoms): 196 to 3,062 s each on 16 vCPUs (AMD EPYC, Intel Xeon).", "rev-vdW-DF2 single point on a slab in our DFT code, with a search for lower electronic states, 8 runs (128 to 171 atoms): 173 to 1,949 s each on 16 vCPUs (AMD EPYC, Intel Xeon).", "a search for a fragment's poses with the learned potential PET-MAD (143 atoms): 3,993 s on 16 vCPUs (Intel Xeon).", "a search for a fragment's poses among spectators with the learned potential PET-MAD (171 atoms): 3,188 s on 16 vCPUs (AMD EPYC).", "a search for spectators' places around a held fragment with the learned potential PET-MAD (171 atoms): 272 s on 16 vCPUs (AMD EPYC).", "r²SCAN+rVV10 single point on a slab in our DFT code, with a search for lower electronic states, 4 runs (128 to 171 atoms): 595 to 9,683 s each on 16 vCPUs (Intel Xeon).", "optB88-vdW single point on a slab in our DFT code, with a search for lower electronic states, 4 runs (128 to 171 atoms): 128 to 937 s each on 16 vCPUs (AMD EPYC, Intel Xeon).", "RPBE single point on a slab in our DFT code, with a search for lower electronic states, 4 runs (128 to 171 atoms): 84 to 766 s each on 16 vCPUs (AMD EPYC, Intel Xeon).", "rev-vdW-DF2 force constants of an adsorbate by finite differences in our DFT code, 8 runs (171 atoms): 1,559 to 3,435 s each on 16 vCPUs (AMD EPYC, Intel Xeon).", "rev-vdW-DF2 relaxation with a molecule's height held in our DFT code, with the learned potential PET-MAD choosing the steps, 2 runs (171 atoms): 2,078 to 3,961 s each on 16 vCPUs (AMD EPYC, Intel Xeon)."]}